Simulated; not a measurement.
{"formula": "Cs2Se", "space_group": "Pnma", "property": "band gap", "method": {"name": "HSE06, without phonons or spin–orbit coupling, but for the values that name the coupling", "program": "dft", "known_error": "In our tests on 150 semiconductors to which it gave 1 to 4 eV, HSE06 missed the measured gap by 0.3 eV on average, and was up to about 1 eV too narrow in ionic ones."}, "notes": ["HSE06's band edges were sought on its k-mesh, at points where the ground state's bands lie at or near their edges, and where its own levels pointed to a narrower gap. So a place that symmetry doesn't fix is usually taken from those bands, and is only rough.", "Coordinates of k are in the reciprocal axes of the conventional cell."], "structure": {"cell": {"a": 8.61, "b": 5.528, "c": 10.777}, "sites": [["Cs", "4c", 0.0292, 0.25, 0.1806], ["Cs", "4c", 0.1535, 0.25, 0.5729], ["Se", "4c", 0.2411, 0.25, 0.8893]], "relaxed_in": "r²SCAN+rVV10", "starting_structure": "a calculated one from the Materials Project"}, "values": {"band_gap_eV": 2.91, "gap_type": "indirect, but nearly direct", "valence_top_at": "near k = (0, 0.43, 0)", "conduction_bottom_at": "Γ", "least_direct_gap_eV": 2.93, "least_direct_gap_at": "Γ", "band_gap_with_spin_orbit_eV": 2.87}, "ground_state": {"method": "r²SCAN+rVV10", "program": "dft", "energy_above_hull_meV_per_atom": 0, "band_gap_eV": 2.51, "magnetic_order": "none"}, "notes_on_the_results": {"notes": ["The gap with spin–orbit coupling is HSE06's, less the 0.04 eV that the coupling takes from the gap in r²SCAN on this structure."]}, "run_times": {"this_property": ["HSE06 single point with band energies (12 atoms, 24 k-points, bands at 5 k-points): 22 s on 32 vCPUs (Intel Xeon).", "r²SCAN single point, 2 runs (12 atoms): 11 s (24 k-points) and 17 s (90 k-points) on 4 vCPUs (Intel Xeon 6975P-C).", "r²SCAN single point with band energies, 3 runs (12 atoms, 24 k-points): from 17 s (bands at 14 k-points) to 40 s (bands at 59 k-points) on 4 vCPUs, summing to 94 s.", "r²SCAN+SOC single point with band energies (12 atoms, 24 k-points, with a search for the band edges over many further k-points): 22 s on 16 vCPUs (AMD EPYC).", "Together these used 26 vCPU-minutes.", "Of these, the runs added for a study of the band edges with spin–orbit coupling (methods run: r²SCAN, r²SCAN+SOC) used 14 vCPU-minutes.", "A calculation may also rest on runs that weren't added for it."]}}